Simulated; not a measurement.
{"formula": "CoO", "space_group": "R-3m", "property": "the optical frequencies, with the atoms that move in each", "method": {"name": "lattice dynamics at Γ, starting from the crystal as relaxed in vdW-DF-cx", "program": "VASP 6.6.1", "run_in": "vdW-DF-cx", "as_run": ["VASP calculated the vibrations at Γ from displacements in vdW-DF-cx, for the relaxed crystal, in its magnetic order."], "in_general": "The harmonic frequencies at the zone centre of the primitive cell are calculated in the ground state's own method and magnetic order, for a metal or an insulator. They leave out the longitudinal shift, anharmonicity and the rest of the zone, so they can't show that a crystal is stable. Against 15 or more crystals' measurements, r²SCAN's and HSE06's highest frequency was typically 2 or 3% off, more if soft. Our DFT code gives the force constants, or VASP the forces on displaced atoms, from which our own scripts take them. The scripts impose the crystal's symmetry and the acoustic sum rule, and find the modes.", "caveats": ["The ground state's runs didn't search the filling of the open d or f shell, so a state of lower energy, perhaps with a gap, may have been missed."]}, "notes": ["VASP calculated the vibrations at Γ from displacements in vdW-DF-cx, for the relaxed crystal, in its magnetic order."], "structure": {"cell": {"a": 2.765, "c": 8.013}, "sites": [["Co", "3a", 0, 0, 0], ["O", "3b", 0, 0, 0.5]], "relaxed_in": "vdW-DF-cx", "starting_structure": "a measured one from the Crystallography Open Database"}, "values": {"lowest_optical_vibration_at_Γ_in_cm⁻¹": 363, "highest_vibration_at_Γ_without_the_longitudinal_shift_in_cm⁻¹": 382}, "notes_on_the_results": {"notes": ["Optical vibrations at Γ in cm⁻¹, each with the element that has the largest share of its kinetic energy: 363 (×2, 79% O), 382 (79% O).", "Each element's frequency in cm⁻¹, if one of its atoms moved in every primitive cell, all in step, with the other atoms held, as a root mean square over sites and directions: Co 171 and O 327. That leaves out the forces between an atom and its own copies, the nearest 2.8 Å away, so an atom that moved alone could be far faster. The root mean square of all the frequencies at Γ, with the three acoustic ones as zero, is 261 cm⁻¹."]}, "run_times": {"this_calculation": ["VASP, vdW-DF-cx forces in one displaced cell for Γ phonons, 2 runs (4 atoms, 5,776 k-points, spin-polarised): 11 min each on 16 vCPUs (AMD EPYC)."]}}